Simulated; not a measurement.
{"formula": "Fr3Pb2F7", "space_group": "I4/mmm", "property": "effective masses", "method": {"name": "r²SCAN without spin–orbit coupling or phonons, as the bare bands' conductivity masses, averaged over each edge's carriers at 300 K", "program": "The DFT code and BoltzTraP2 26.3.1", "known_error": "Without spin–orbit coupling, masses in compounds of Tl, Pb, Bi, Po or At can be far off, and in our tests on two lead chalcogenides were about four times the measured ones or more."}, "notes": ["A carrier's mass is the harmonic mean over directions.", "The distance to the next band is the least at one k-point, among the states within 0.1 eV of the edge.", "Spin–orbit coupling on its heavy atoms can change the masses markedly.", "Values are capped at 50 mₑ. A heavier mass is only rough, and the interpolation's noise can make it far too light.", "Coordinates of k are in the reciprocal axes of the conventional cell.", "The remaining notes are on the crystal's structure and ground state.", "Nearly all the compounds of Fr from which the hull is built are copies of like elements' compounds, so a missing competing phase is likelier than usual.", "Without spin–orbit coupling, the gap in r²SCAN of a halide of Tl or Pb is typically about 10% too narrow.", "With spin–orbit coupling a gap in r²SCAN is usually too narrow, so it needn't be nearer the real one than the gap without."], "values": {"electron_mass_mₑ": 0.57, "electron_masses_by_direction_mₑ": {"in the ab plane": 0.46, "along c": 1.0}, "electron_density_of_states_mass_mₑ": 0.99, "effective_density_of_conduction_states_at_300_K_per_cm3": 2.5e+19, "conduction_bottom_at": "zone-boundary point k = (0.5, 0.5, 0)", "distance_to_the_next_conduction_band_eV": 0.0, "hole_mass_mₑ": 0.63, "hole_masses_by_direction_mₑ": {"in the ab plane": 0.42, "along c": "over 50"}, "hole_density_of_states_mass_mₑ": 1.3, "effective_density_of_valence_states_at_300_K_per_cm3": 3.5e+19, "valence_top_at": "zone-boundary point k = (0.5, 0.5, 0)", "distance_to_the_next_valence_band_eV": 0.5}, "structure": {"cell": {"a": 4.851, "c": 24.954}, "sites": [["Fr", "2a", 0, 0, 0], ["Fr", "4e", 0, 0, 0.1866], ["Pb", "4e", 0, 0, 0.4015], ["F", "2b", 0, 0, 0.5], ["F", "4e", 0, 0, 0.3053], ["F", "8g", 0, 0.5, 0.0979]], "relaxed_in": "r²SCAN", "starting_structure": "a guess, made by putting other elements into another crystal's structure, with its cell estimated from like compounds, by learned potentials and a fit to DFT's volumes"}, "ground_state": {"method": "r²SCAN", "program": "dft", "energy_above_hull_meV_per_atom": 1, "magnetic_order": "none"}, "notes_on_the_results": {"notes": ["Holes, whose edge lies at the zone-boundary point k = (0.5, 0.5, 0): 0.42 mₑ in the ab plane and 3100 along c, with a harmonic mean of 0.63. Their density-of-states mass, with all bands and valleys, is 1.25 mₑ. At the edge's own wavevector, the next band lies 0.50 eV lower. Among the states within 0.1 eV of the edge, that vertical distance is no smaller."]}, "run_times": {"this_property": ["r²SCAN single point with band energies, 3 runs (12 atoms, 49 k-points): from 8 s (bands at 1 k-point) to 16 s (bands at 60 k-points) on 4 vCPUs (AMD EPYC), summing to 37 s.", "r²SCAN single point with band energies, 4 runs (12 atoms, 49 k-points): from 15 s (bands at 134 k-points) to 22 s (bands at 143 k-points) on 16 vCPUs, summing to 74 s.", "BoltzTraP2, band interpolation and Boltzmann transport (12 atoms, 5 bands, 335 irreducible k-points): 13 s on 4 vCPUs (AMD EPYC).", "Together these used 23 vCPU-minutes."]}}